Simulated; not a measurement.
{"formula": "Y2Ir3AuGe4", "space_group": "P-4m2", "property": "Mössbauer parameters", "of": {"nucleus": "197Au"}, "method": {"name": "r²SCAN", "program": "dft", "known_error": "Those of linear gold(I) were 11 to 38% too small, and those of square-planar gold(III) up to 1.9 mm/s off, most of all where the measured one is near zero."}, "notes": ["Spin–orbit coupling is left out, which can move the gradients at and beside Ir and Au. In our tests it moved some heavy elements' by next to nothing, and Bi's in Bi₂Se₃ by over half."], "structure": {"cell": {"a": 4.237, "c": 10.162}, "sites": [["Y", "2g", 0, 0.5, 0.2613], ["Ir", "1a", 0, 0, 0], ["Ir", "2g", 0, 0.5, 0.6246], ["Au", "1b", 0.5, 0.5, 0], ["Ge", "1c", 0.5, 0.5, 0.5], ["Ge", "1d", 0, 0, 0.5], ["Ge", "2g", 0, 0.5, 0.8589]], "relaxed_in": "r²SCAN", "starting_structure": "a calculated one from the Alexandria database"}, "values": {"sites": {"Au": {"isomer_shift_mm_per_s": null, "quadrupole_splitting_mm_per_s": 1.24, "Vzz_1e21_V_per_m2": 11.7, "asymmetry": 0, "Vzz_axis": "along c"}}}, "ground_state": {"method": "r²SCAN", "program": "dft", "energy_above_hull_meV_per_atom": 77, "magnetic_order": "none"}, "notes_on_the_results": {"notes": ["The parameters are for atoms at rest. Velocities are for the γ ray of 77.3 keV. The splitting has the sign of eQVzz, for the ground level's tabulated quadrupole moment Q of +547 mb (Stone, IAEA, INDC(NDS)-0833, 2021).", "At Au the isomer shift comes out as +1.68 mm/s.", "By Löwdin's projections in the DFT code, Au's d orbitals hold 9.55 electrons, and dxy + dx²−y² − (dxz + dyz)/2 − dz² is +0.01, with z along the axis of Vzz. These counts move charge from anions to cations, so they compare only between sites with like neighbours, and to about 0.03 electron. A positive imbalance makes Vzz more positive, but uneven p orbitals, which aren't counted, often outweigh it.", "The isomer shift is against a source in Pt, from the density at the nucleus by a straight line that is fitted to the measured shifts of 12 sites. It misses those by nearly a fifth of their range, so the shift isn't given as a value."]}, "run_times": {"this_property": ["r²SCAN single point with electric field gradients (10 atoms, 2,250 k-points): 2.0 min on 4 vCPUs (Intel Xeon).", "r²SCAN single point with electric field gradients on a coarser k-mesh as a check (10 atoms, 1,024 k-points): 85 s on 4 vCPUs (Intel Xeon).", "r²SCAN single point (10 atoms, 486 k-points): 37 s on 4 vCPUs (AMD EPYC).", "Together these used 16 vCPU-minutes."]}}